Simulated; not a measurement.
{"subject": "A step of wet etching: the Ta–O bond of TaO(OH)₂–OTaO(OH)₂, attacked in water by H₃O⁺ (hydrolysis), with 4 further water molecules", "context": "The cluster is a free molecule that stands for one site of Ta₂O₅, with no lattice to hold it. A metal starts with at most four neighbours here, fewer than it has in many solids, and so may react far more easily than its film. Its levels include its uptake of water, which is taken to be fast, so they aren't like for like with a nonmetal's. It can take up only the case's own few waters, which it shares with any second metal, so it may still have too few. The etchant is met in acid baths. Clusters and etchants are crossed systematically, so this needn't be a workable etch, and one step's rate isn't a film's etch rate.", "cluster_smiles": "[O]=[Ta]([OH])([OH])[O:2][Ta:1](=[O])([OH])[OH]", "etchant_smiles": "[OH3+:3]", "numbered_atoms": "1 is the centre, 2 leaves it, and 3 or an atom like it attacks. Protons on N, O, S and halogens are free to move, so the names are of the starting forms.", "total_charge": 1, "method": {"search": "A learned potential (OrbMol-v2), with a correction for the solvent that we fitted to DFT, searched at random for the complexes, intermediates and saddles, with protons passing directly or by way of the other molecules. It kept only paths on which the named etchant breaks the named bond, though a water may bind the centre too, and which leave the cluster's other bonds whole. So an attack by another of the molecules, on another bond or on a capping group may be faster. It also left out structures with a further bridge to a metal, which can be much lower. Most of that search ran on a quicker network that we taught to copy the potential, which then refined the lowest. A second search tried more of the waters on each metal, and other ways of sharing them and their protons, at the minima and saddles of the likelier paths, and a third did so again at those that then seemed to decide the barrier. DFT converged those that seemed clearly lower, and ωB97M-V chose among them. B3LYP-D4 binds each of a metal's ligands about 10 kJ/mol more weakly than ωB97M-V. That, and its liking for H₃O⁺, were then allowed for in choosing those forms, the paths and the side wells. All structures are closed shells, so no path by way of radicals, or of the solid's own electrons and holes, was searched.", "structures_and_vibrations": "B3LYP-D4 in PySCF, in a C-PCM continuum of water with SMD's radii (but at least 2 Å for metals), then converged the lowest candidates, followed each saddle downhill to both its ends by relaxations in short steps, and gave the vibrations, by differences of its forces. Its basis is def2-SVP on H to F, and def2-TZVP on heavier atoms without the main groups' f functions, with diffuse functions on N, chalcogens and halogens. Every structure, vibration and energy here is from DFT or beyond. ", "energies": "Final energies are single points by PySCF, in the def2-TZVPD basis with density fitting, in SMD's continuum of water at 25 °C, with SMD18's radii for Br and I and at least 2 Å for each metal. Elements past Kr have def2's scalar-relativistic core potentials, and there is no other relativity, no spin–orbit coupling and no counterpoise correction. The second continuum is C-PCM, with 1.2 times the van der Waals radii (1.32 Å for H, and at least 2.4 Å for metals) and no surface tensions. The values in a vacuum are on the same structures. There most ions with two or more negative charges don't bind their last electrons, which only the basis holds in. CCSD(T) is a composite estimate of its basis limit in a vacuum, with ωB97M-V's solvation energy added: Hartree–Fock in quadruple zeta, MP2's correlation extrapolated from triple and quadruple zeta (both by PySCF), and Psi4's DLPNO-CCSD(T) less its local MP2 in triple zeta, with its normal cut-offs, but for a tight one on pairs and looser ones on triples. The bases are jun-cc-pV(n+d)Z for H, B to F and Al to Cl, cc-pwCVnZ for the d block, and aug-cc-pwCVnZ less its highest diffuse shell for the heavier p block, with core potentials from Cu on. The d block's outer cores and the heavier p block's d shells are correlated, and other cores are frozen. On 14 small reactions of ours, the local approximation was 0.014 eV (0.6% of their mean size) from canonical CCSD(T) on average, and at most 0.04 eV (3%), and bound every complex a little too weakly.", "charges_and_bond_orders": "Charges, Wiberg's bond orders (both in intrinsic atomic orbitals) and frontier levels are ωB97M-V's in SMD. Atoms are numbered by their lines in that point's own structure, and angles are in degrees.", "free_energies": "A free energy adds to each method's energy the zero-point and thermal terms of a rigid rotor and harmonic oscillator, with Grimme's free-rotor entropy for soft modes, at 1 mol/L. Each state is the lowest arrangement that was found for it, with no symmetry number or entropy of conformers, so values are for one bond. Changes of conformer and of hydrogen bonds, the moves of protons away from an intermediate's centre or within the reactants' and products' complexes, and a metal's uptake of water are all taken to be fast.", "barriers_and_rates": "The barrier is the largest rise in free energy along the path, from the separate reactants, their complex, or any intermediate that is reached before that rise's top. B3LYP-D4, with estimated thermal terms, judges which minima off the path are so reached. But where such a minimum seemed deep enough to raise the barrier, and its way in lay within about 30 kJ/mol of that top, ωB97M-V at 25 °C settles it for all methods. Every method's barrier is along the path that is lowest by ωB97M-V, which needn't be its own lowest. Rates are Eyring's, with no tunnelling or recrossing. The continuum is that of pure water at 25 °C at every temperature, which is a rough stand-in for a hot or concentrated bath, and its own entropy is counted in the energy. Bringing molecules together costs a gas's entropy here, so a barrier from the separate reactants probably grows too fast with temperature, by roughly 15 kJ/mol in 100 K, and these rates give no reliable activation energy."}, "known_errors": "These calculations missed their check against measurements, in every method. On 31 measured rates of molecules in water, ωB97M-V's barriers are 13 kJ/mol (17%) off on average, which is over a hundredfold in rate. It orders 49 of 53 clearly different pairs of molecules' rates rightly, but its differences are about as far off as the measured ones are large. Against 19 etch rates of Si, Ge and their compounds, each taken as one site's barrier, it's 27 kJ/mol (30%) off, and orders only 16 of 21 clear pairs rightly, so it doesn't predict selectivities. Its 22 activation energies are 30 kJ/mol (51%) too low on average. No molecule tested an oxidation, fluoride's attack on Si, or any bond of Si or Ge but Si–O, and nothing tested HfO₂, ZrO₂, a low-k film or any III–V compound but AlN. For metals, ωB97M-V's barriers are 15 kJ/mol (29%) too low on average for eight exchanges on dissolved Al and Ga. Against nine etch rates of metals' oxides they are 44 (54%) too low, and order only 8 of 14 clear pairs rightly. Water's own path also runs in such a bath, so a barrier above water's doesn't mean that this etchant slows the step. In our own tests, three new searches in place of the one, with an earlier and less thorough way of following them up, moved 102 barriers by 4 kJ/mol (6%) on average, 13 of them by over 10, and by at most 26. Converging and vibrating the structures again in a triple-zeta basis on every atom moved 21 smaller cases' barriers by 1.2 kJ/mol (1.4%) on average, and by at most 4. The forces leave out the grid's response. Adding it, on a finer grid, moved 34 structures' free energies by 0.3 kJ/mol on average (0.4% of a typical barrier), and by at most 3.", "separate_reactants": {"about": "The zero of every level is the cluster alone at 1 mol/L, and the etchant together with its waters at 1 mol/L, each in the continuum. Its metal has taken up no more water there, so the other levels include any that it then binds.", "cluster": {"centre": "Ta6", "centre's_charge": 2.02, "centre's_neighbours": [{"atoms": "Ta6–O5", "group": "O(Ta), which leaves", "length_ang": 1.925, "bond_order": 0.86, "charge": -0.82, "hydrogen_bonds_accepted": 0}, {"atoms": "Ta6–O7", "group": "O", "length_ang": 1.758, "bond_order": 1.72, "charge": -0.82, "hydrogen_bonds_accepted": 0, "angle_from_the_leaving_atom": 108}, {"atoms": "Ta6–O8", "group": "OH", "length_ang": 1.923, "bond_order": 0.92, "charge": -0.82, "hydrogen_bonds_accepted": 0, "angle_from_the_leaving_atom": 110}, {"atoms": "Ta6–O9", "group": "OH", "length_ang": 1.923, "bond_order": 0.91, "charge": -0.82, "hydrogen_bonds_accepted": 0, "angle_from_the_leaving_atom": 110}], "highest_filled_eV": -11.182, "lowest_empty_eV": 0.544}, "etchant_with_its_waters": {"molecules": "H₃O⁺ + 4 H₂O", "highest_filled_eV": -11.973}}, "mechanism": "hydrolysis, in which the metal's uptake of water isn't counted as a step of its own", "lowest_path_found": [{"point": "the reactants' complex", "molecules": "Ta₂H₁₃O₁₁⁺ + H₂O", "free_energy_at_25_C_kJ_per_mol": {"ωB97M-V": -117.3, "PBE0-D3(BJ)": -87.9, "r²SCAN-D4": -109.8, "LC-ωPBE-D3(BJ)": -117.8, "ωB97M-V in C-PCM": -168.9}, "energy_without_thermal_terms_by_ωB97M-V_kJ_per_mol": -184.0, "centre": "Ta6", "centre's_charge": 2.0, "centre's_neighbours": [{"atoms": "Ta6–O5", "group": "O(Ta), which leaves", "length_ang": 1.966, "bond_order": 0.77, "charge": -0.79, "hydrogen_bonds_accepted": 0}, {"atoms": "Ta6–O7", "group": "OH", "length_ang": 2.023, "bond_order": 0.67, "charge": -0.82, "hydrogen_bonds_accepted": 1, "angle_from_the_leaving_atom": 84}, {"atoms": "Ta6–O8", "group": "OH", "length_ang": 1.941, "bond_order": 0.87, "charge": -0.77, "hydrogen_bonds_accepted": 1, "angle_from_the_leaving_atom": 92}, {"atoms": "Ta6–O9", "group": "OH", "length_ang": 1.939, "bond_order": 0.9, "charge": -0.81, "hydrogen_bonds_accepted": 0, "angle_from_the_leaving_atom": 95}, {"atoms": "Ta6–O10", "group": "OH", "length_ang": 1.951, "bond_order": 0.88, "charge": -0.82, "hydrogen_bonds_accepted": 0, "angle_from_the_leaving_atom": 166}, {"atoms": "Ta6–O12", "group": "OH₂", "length_ang": 2.282, "bond_order": 0.3, "charge": -0.71, "hydrogen_bonds_accepted": 0, "angle_from_the_leaving_atom": 83}]}, {"point": "saddle 1", "what": "Between the two ends of its descents, Ta6–O5 breaks.", "unstable_mode_per_cm": "127i", "that_mode_mostly_changes": ["O5–Ta6"], "free_energy_at_25_C_kJ_per_mol": {"ωB97M-V": -52.7, "PBE0-D3(BJ)": -29.4, "r²SCAN-D4": -46.1, "LC-ωPBE-D3(BJ)": -53.1, "ωB97M-V in C-PCM": -82.8}, "energy_without_thermal_terms_by_ωB97M-V_kJ_per_mol": -118.8, "centre": "Ta6", "centre's_charge": 1.96, "centre's_neighbours": [{"atoms": "Ta6–O5", "group": "OH(Ta), which leaves", "length_ang": 3.132, "bond_order": 0.04, "charge": -0.8, "hydrogen_bonds_accepted": 1}, {"atoms": "Ta6–O7", "group": "OH", "length_ang": 1.972, "bond_order": 0.78, "charge": -0.79, "hydrogen_bonds_accepted": 1, "angle_from_the_leaving_atom": 80}, {"atoms": "Ta6–O8", "group": "OH", "length_ang": 2.008, "bond_order": 0.68, "charge": -0.82, "hydrogen_bonds_accepted": 1, "angle_from_the_leaving_atom": 75}, {"atoms": "Ta6–O9", "group": "OH", "length_ang": 1.956, "bond_order": 0.82, "charge": -0.84, "hydrogen_bonds_accepted": 1, "angle_from_the_leaving_atom": 61}, {"atoms": "Ta6–O10", "group": "O", "length_ang": 1.751, "bond_order": 1.79, "charge": -0.76, "hydrogen_bonds_accepted": 0, "angle_from_the_leaving_atom": 172}, {"atoms": "Ta6–O12", "group": "OH₂", "length_ang": 2.222, "bond_order": 0.35, "charge": -0.72, "hydrogen_bonds_accepted": 0, "angle_from_the_leaving_atom": 84}]}, {"point": "the products' complex", "molecules": "TaH₇O₆ + TaH₈O₆⁺", "free_energy_at_25_C_kJ_per_mol": {"ωB97M-V": -78.7, "PBE0-D3(BJ)": -49.8, "r²SCAN-D4": -75.3, "LC-ωPBE-D3(BJ)": -82.0, "ωB97M-V in C-PCM": -124.9}, "energy_without_thermal_terms_by_ωB97M-V_kJ_per_mol": -144.9, "centre": "Ta6", "centre's_charge": 2.03, "centre's_neighbours": [{"atoms": "Ta6–O5", "group": "OH(Ta), which leaves", "length_ang": 4.151, "bond_order": 0, "charge": -0.81, "hydrogen_bonds_accepted": 1}, {"atoms": "Ta6–O7", "group": "OH", "length_ang": 1.91, "bond_order": 0.98, "charge": -0.77, "hydrogen_bonds_accepted": 0}, {"atoms": "Ta6–O8", "group": "OH", "length_ang": 1.993, "bond_order": 0.72, "charge": -0.8, "hydrogen_bonds_accepted": 1}, {"atoms": "Ta6–O9", "group": "OH₂", "length_ang": 2.186, "bond_order": 0.38, "charge": -0.71, "hydrogen_bonds_accepted": 0}, {"atoms": "Ta6–O10", "group": "OH", "length_ang": 1.922, "bond_order": 0.95, "charge": -0.78, "hydrogen_bonds_accepted": 0}, {"atoms": "Ta6–O12", "group": "OH", "length_ang": 1.908, "bond_order": 0.99, "charge": -0.76, "hydrogen_bonds_accepted": 0}, {"atoms": "Ta6–O14", "group": "OH₂", "length_ang": 2.193, "bond_order": 0.37, "charge": -0.72, "hydrogen_bonds_accepted": 0}]}], "barrier": {"at_25_C_kJ_per_mol": {"ωB97M-V": 64.5, "PBE0-D3(BJ)": 58.5, "r²SCAN-D4": 63.6, "LC-ωPBE-D3(BJ)": 64.7, "ωB97M-V in C-PCM": 86.1}, "range_over_the_methods_kJ_per_mol": 27.6, "that_range_as_percent_of_ωB97M-V's_barrier": 43, "by_ωB97M-V_it_runs": "from the reactants' complex to saddle 1", "its_parts_by_ωB97M-V_kJ_per_mol": {"energy_in_a_vacuum": 104.5, "the_continuum": -39.3, "zero_point_energy": -1.6, "thermal_enthalpy": -1.6, "minus_T_times_entropy": 2.6}, "the_same_rise_by_the_structures'_B3LYP-D4_kJ_per_mol": 58.0}, "rates": [{"celsius": 25, "barrier_by_ωB97M-V_kJ_per_mol": 64.5, "log10_of_the_rate_per_second_with_1_mol_per_L_of_etchant": {"ωB97M-V": 1.5, "PBE0-D3(BJ)": 2.5, "r²SCAN-D4": 1.6, "LC-ωPBE-D3(BJ)": 1.5, "ωB97M-V in C-PCM": -2.3}}, {"celsius": 80, "barrier_by_ωB97M-V_kJ_per_mol": 65.3, "log10_of_the_rate_per_second_with_1_mol_per_L_of_etchant": {"ωB97M-V": 3.2, "PBE0-D3(BJ)": 4.1, "r²SCAN-D4": 3.3, "LC-ωPBE-D3(BJ)": 3.2, "ωB97M-V in C-PCM": 0.0}}, {"celsius": 160, "barrier_by_ωB97M-V_kJ_per_mol": 66.6, "log10_of_the_rate_per_second_with_1_mol_per_L_of_etchant": {"ωB97M-V": 4.9, "PBE0-D3(BJ)": 5.7, "r²SCAN-D4": 5.0, "LC-ωPBE-D3(BJ)": 4.9, "ωB97M-V in C-PCM": 2.3}}], "net_reaction": {"about": "That bond's reaction with the neutral reagent, between separate molecules in the continuum with no explicit water, each at 1 mol/L but for water, which is pure. Against eight measured equilibria, ωB97M-V's net reactions are 28 kJ/mol (109%) too favourable for the four in which HF replaces a borate's OH, and 6 (47%) off on average for the rest.", "smiles": "O + [O]=[Ta]([OH])([OH])[O][Ta](=[O])([OH])[OH] >> [O]=[Ta]([OH])([OH])[OH] + [O]=[Ta]([OH])([OH])[OH]", "free_energy_at_25_C_kJ_per_mol": {"ωB97M-V": 5.1, "PBE0-D3(BJ)": 6.6, "r²SCAN-D4": 5.2, "LC-ωPBE-D3(BJ)": 6.6, "CCSD(T)": 13.6, "ωB97M-V in C-PCM": 5.5}, "energy_without_thermal_terms_by_ωB97M-V_kJ_per_mol": 28.0}, "starts_in_the_search": 11146, "series": ["MO(OH)₂–OMO(OH)₂, in which what changes is the element M", "TaO(OH)₂–OTaO(OH)₂ with each etchant"], "structures_ang": {"the separate cluster": ["O -0.142 1.440 -2.378", "Ta -0.532 1.682 -0.681", "O -2.404 2.093 -0.513", "O 0.510 3.146 0.005", "O -0.118 0.062 0.274", "Ta 0.558 -1.716 0.570", "O 1.246 -2.305 -0.937", "O -0.866 -2.887 1.118", "O 1.922 -1.690 1.924", "H -3.028 2.115 -1.255", "H 1.171 3.635 -0.509", "H -1.169 -3.655 0.610", "H 2.852 -1.922 1.772"], "the reactants' complex": ["O 2.020 2.817 1.160", "Ta 1.374 1.016 0.972", "O 2.885 0.171 1.793", "O -0.220 2.051 -0.206", "O 0.522 -0.499 0.184", "Ta -1.077 -1.576 -0.201", "O -1.883 0.191 -0.769", "O -0.365 -2.133 -1.918", "O -0.505 -3.125 0.815", "O -2.883 -2.293 -0.367", "O 1.402 -0.275 -2.977", "O -1.715 -0.866 1.872", "O 2.380 1.061 -0.973", "O 0.144 0.984 2.487", "H 3.011 -0.784 1.903", "H -0.607 2.858 0.166", "H -0.855 -2.688 -2.544", "H -0.723 -3.382 1.722", "H -3.684 -1.823 -0.638", "H -2.834 0.362 -0.721", "H 1.989 0.557 -1.765", "H 0.755 -0.945 -2.648", "H 1.903 3.666 0.712", "H -1.122 -0.146 2.224", "H -0.977 1.415 -0.451", "H 2.756 1.895 -1.297", "H -2.621 -0.519 1.919", "H 0.893 0.298 -3.572", "H 0.035 1.710 3.120"], "saddle 1": ["O -2.661 1.960 1.402", "Ta -1.278 0.676 1.711", "O -2.188 -0.375 3.044", "O 0.134 -0.991 1.765", "O -0.202 1.044 0.114", "Ta 0.779 -0.985 -2.061", "O -0.989 -1.754 -1.648", "O 1.469 -1.698 -0.316", "O 0.053 0.734 -2.647", "O 1.332 -1.939 -3.422", "O 2.470 1.551 0.270", "O 2.712 0.095 -1.873", "O -2.358 -0.621 0.267", "O -0.236 1.733 2.911", "H -2.327 -1.322 3.180", "H -0.061 -1.776 2.299", "H 2.422 -1.762 -0.151", "H -0.035 0.972 -3.582", "H -1.228 -2.667 -1.872", "H -1.855 -1.089 -0.472", "H -0.505 1.311 -0.771", "H 1.486 1.450 0.294", "H -3.456 1.853 0.858", "H 2.725 0.714 -1.069", "H 0.681 -1.280 0.953", "H -3.005 -1.248 0.627", "H 2.966 0.625 -2.645", "H 2.632 2.500 0.156", "H 0.524 2.290 2.679"], "the products' complex": ["O -0.288 0.834 1.868", "Ta -2.001 1.443 0.642", "O -3.567 1.649 -0.475", "O -1.877 -0.455 -0.047", "O -0.484 1.788 -0.655", "Ta 2.082 -1.474 -0.594", "O 3.669 -0.744 -1.366", "O 1.876 -0.023 0.756", "O 0.880 -0.057 -1.745", "O 1.575 -2.683 -2.000", "O -1.919 3.357 1.008", "O 2.926 -2.784 0.508", "O -2.918 1.091 2.308", "O 0.149 -1.959 0.320", "H -4.007 0.919 -0.935", "H 0.034 2.602 -0.581", "H 0.565 0.495 1.431", "H 0.416 -0.352 -2.543", "H 0.766 -2.825 -2.511", "H 3.748 -0.034 -2.021", "H 0.329 0.695 -1.305", "H -1.524 4.044 0.452", "H 3.178 -2.710 1.441", "H 2.502 0.716 0.695", "H -0.431 0.317 2.676", "H -2.608 1.048 3.224", "H -2.246 -0.688 -0.912", "H -0.159 -2.869 0.182", "H -0.664 -1.343 0.179"]}, "run_times": ["search by a learned potential (OrbMol-v2) plus a model of solvation (29 atoms): 652 s on 32 vCPUs (AMD EPYC).", "convergence of saddles, with the descents to their ends, by B3LYP-D4 in C-PCM water, in PySCF, 2 runs (29 atoms): 1,093 to 1,173 s each on 16 vCPUs (AMD EPYC, Intel Xeon).", "relaxation of the lowest candidates by B3LYP-D4 in C-PCM water, in PySCF, 4 runs (29 atoms): 321 to 1,479 s each on 16 vCPUs (AMD EPYC, Intel Xeon).", "search by a learned potential (OrbMol-v2) plus a model of solvation, 5 runs (13 to 29 atoms): 181 to 1,088 s each on 16 vCPUs (AMD EPYC, Intel Xeon).", "vibrations by B3LYP-D4 in C-PCM water, in PySCF, 3 runs (29 atoms): 904 to 1,689 s each on 32 vCPUs (AMD EPYC, Intel Xeon).", "def2-TZVPD single points in PySCF, in four functionals in SMD water, and in ωB97M-V also in C-PCM and a vacuum, 4 runs (29 atoms): 843 to 1,936 s each on 8 vCPUs (AMD EPYC, Intel Xeon).", "relaxation of the lowest candidates by B3LYP-D4 in C-PCM water, in PySCF (13 atoms): 449 s on 8 vCPUs (AMD EPYC).", "vibrations by B3LYP-D4 in C-PCM water, in PySCF (13 atoms): 232 s on 16 vCPUs (AMD EPYC).", "relaxation of the lowest candidates by B3LYP-D4 in C-PCM water, in PySCF, 3 runs (3 to 16 atoms): 17 to 140 s each on 4 vCPUs (AMD EPYC).", "vibrations by B3LYP-D4 in C-PCM water, in PySCF, 3 runs (3 to 16 atoms): 7 to 362 s each on 4 vCPUs (AMD EPYC).", "search by a learned potential (OrbMol-v2) plus a model of solvation, 2 runs (3 to 8 atoms): 10 to 170 s each on 4 vCPUs (AMD EPYC).", "def2-TZVPD single points in PySCF, in four functionals in SMD water, and in ωB97M-V also in C-PCM and a vacuum, 4 runs (3 to 16 atoms): 18 to 359 s each on 4 vCPUs (AMD EPYC)."]}